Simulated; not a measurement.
{"formula": "Sr3CaFe4O12", "space_group": "Amm2", "property": "surface energy and work function", "of": {"face": "(1 1 0)", "termination": "4 O, with Sr3CaFe4O4 at 1.28 Å beneath it as cut"}, "method": {"name": "r²SCAN on a slab", "program": "dft", "known_error": "In our r²SCAN tests on four faces of Fe and Ni, work functions were 0.25 to 1.0 eV too low, and Fe's mean surface energy matched measurement; other magnets' are untested."}, "notes": ["The slab was started in the crystal's magnetic order, and no other was tried at the face.", "The surface stress is rough: in our test on one face of a metal, it went from 0.8 to 1.9 N/m with the mesh and the thickness.", "The moments are sizes, for each element's outermost atoms, however deep those lie. Each is within a sphere whose radius is about 0.4 of its atom's shortest bond, so a change in that bond at the face changes the value by that alone.", "The cut parts a slightly buckled plane of atoms, and a face that ends in the whole plane can have very different values.", "The slab's atoms weren't shaken in DFT, so any distortion that orders the orbitals at the face may have been missed. In our tests with a U on six faces whose ions have a choice of orbitals, shaking lowered two surface energies, by 12 and 23%.", "The slab is bare and stoichiometric. A learned potential (PET-OMat) chose its cut and starting positions, from which r²SCAN relaxed it. A reconstruction may have been missed, and no other thickness was tried.", "The remaining notes are on the crystal's structure and ground state.", "Without a U, r²SCAN can turn an insulating oxide or halide with moments into a metal.", "r²SCAN can give a metal moments that are too large, or that the real one lacks, and can choose the wrong order."], "caution": "Some of these results are doubtful; see the notes after them.", "structure": {"cell": {"a": 7.609, "b": 7.61, "c": 7.623}, "sites": [["Sr", "2a", 0, 0, 0], ["Sr", "2a", 0, 0, 0.4993], ["Sr", "2b", 0.5, 0, 0.5003], ["Ca", "2b", 0.5, 0, 0.0025], ["Fe", "8f", 0.2518, 0.2499, 0.2501], ["O", "4c", 0.2415, 0, 0.2487], ["O", "4c", 0.2655, 0, 0.7544], ["O", "4d", 0, 0.2395, 0.7496], ["O", "4e", 0.5, 0.2362, 0.2467], ["O", "8f", 0.2533, 0.2491, 0.9999]], "relaxed_in": "r²SCAN", "starting_structure": "a calculated one from the Materials Project", "slab": {"atoms": 80, "thickness_A": 10.8, "surface_cell": {"a": 7.62, "b": 10.76, "gamma": 90.0}}}, "values": {"surface_energy_J_per_m2": 0.97, "work_function_eV": 5.74, "tensile_surface_stress_averaged_over_directions_N_per_m": 0.6, "outer_atoms_move_out_from_slab_middle_A": {"O": -0.22}, "moment_within_spheres_of_topmost_atoms_μB": {"Fe": 2.82}, "their_moment_within_spheres_in_the_crystal_μB": {"Fe": 3.11}}, "ground_state": {"method": "r²SCAN", "program": "dft", "energy_above_hull_meV_per_atom": 10, "magnetic_order": "ferromagnetic"}, "notes_on_the_results": {"notes": ["The cut breaks 21.9 Sr–O (2.68 to 2.80 Å), 9.8 Fe–O (1.89 to 1.92 Å) and 7.3 Ca–O (2.67 to 2.80 Å) bonds per nm², for the two new faces together.", "In r²SCAN+U (U = 2.5 eV on Fe) the crystal is a metal. Here it's relaxed and cut without the U, which our slabs keep only for closed shells, or for magnets with a clear gap. The slab's d or f electrons may still have settled in other orbitals than the crystal's, which isn't checked directly.", "The remaining notes are on the crystal's structure and ground state.", "The crystal's relaxation began in space group Pm with 20 atoms in the primitive cell, and ended within 0.03 Å of the higher symmetry of space group Amm2."]}, "run_times": {"this_property": ["The learned potential PET-OMat, first guess at the structure, which DFT may not use (20 atoms): 10 s on 4 vCPUs (AMD EPYC).", "The learned potential PET-OMat, screening and relaxations of candidate slabs, 4 runs: from 50 s (at most 96 atoms, 1 face) to 2.4 min (at most 96 atoms, 10 faces) on 16 vCPUs (Intel Xeon), summing to 5.7 min.", "r²SCAN relaxation in a fixed cell, 5 runs (spin-polarised, cell with vacuum, 6 steps): from 3.6 min (40 atoms, 35 k-points) to 8.3 min (80 atoms, 20 k-points) on 16 vCPUs (Intel Xeon), summing to 29 min.", "r²SCAN single point, 8 runs (spin-polarised): from 2.6 min (20 atoms, 1,089 k-points) to 15 min (80 atoms, 48 k-points, cell with vacuum) on 16 vCPUs (Intel Xeon), summing to 53 min.", "Together these used 24 vCPU-hours.", "These runs were for 5 cuts of its faces together."]}}